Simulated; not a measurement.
{"formula": "C14H10N4O6Zn", "space_group": "P-1", "property": "refractive index and optical absorption", "method": {"name": "r²SCAN+rVV10 by independent particles, moved to HSE06's gap, without excitons, local fields, phonons or spin–orbit coupling", "program": "dft", "known_error": "In our tests on three crystals of molecules or rare-gas atoms the refractive index was 6 to 9% too high, partly because their relaxed cells are denser than the measured ones."}, "notes": ["Local fields, which are strong in a molecule or a molecular ion, would lower the index most along its bonds, and can halve the birefringence, though they hardly changed a carbonate's.", "The onsets rest on HSE06's gap, which is too narrow in such crystals, and leave out excitons, which lower a real edge and so take back much of that error, or reverse it. In our two tests, that gap lay 0.3 and 0.4 eV above the measured edge of absorption.", "Coordinates of k are in the reciprocal axes of the conventional cell.", "The remaining notes are on the crystal's structure and ground state.", "In a crystal of molecules, the gap in r²SCAN+rVV10 was typically 35 to 45% narrower than by G₀W₀ in our tests."], "structure": {"cell": {"a": 4.945, "b": 6.396, "c": 12.417, "alpha": 91.75, "beta": 100.16, "gamma": 112.21}, "sites": [["Zn", "1a", 0, 0, 0], ["C", "2i", 0.0089, 0.7878, 0.2039], ["C", "2i", 0.035, 0.2814, 0.6935], ["C", "2i", 0.1592, 0.6865, 0.1337], ["C", "2i", 0.1608, 0.1753, 0.6305], ["C", "2i", 0.1826, 0.9391, 0.7773], ["C", "2i", 0.2286, 0.9965, 0.6722], ["C", "2i", 0.3422, 0.8672, 0.6119], ["O", "2i", 0.1803, 0.7571, 0.0397], ["O", "2i", 0.257, 0.5475, 0.1738], ["O", "2i", 0.4124, 0.2612, 0.0703], ["N", "2i", 0.071, 0.0479, 0.8377], ["N", "2i", 0.4289, 0.7545, 0.5651], ["H", "2i", 0.0329, 0.585, 0.3361], ["H", "2i", 0.2083, 0.2291, 0.5517], ["H", "2i", 0.2435, 0.807, 0.8132], ["H", "2i", 0.3852, 0.3952, 0.1008], ["H", "2i", 0.4302, 0.7013, 0.9728]], "relaxed_in": "r²SCAN+rVV10", "starting_structure": "a measured one from the Crystallography Open Database"}, "values": {"refractive_index_at_long_wavelengths": 1.75, "electronic_permittivity": 3.05, "refractive_index_at_589_nm": 1.79, "refractive_index_at_589_nm_by_polarisation": {"at 49° from a": 1.47, "at 37° from c": 1.8, "at 42° from a": 2.05}, "birefringence_at_long_wavelengths": 0.524, "birefringence_at_589_nm": 0.581, "abbe_number": 25, "onset_of_direct_absorption_at_1_per_μm_eV": 4.52, "onset_above_band_gap_eV": 0.48, "onset_of_direct_absorption_at_10_per_μm_eV": 4.95, "direct_absorption_at_589_nm_per_μm": 0, "efficiency_of_an_ideal_solar_cell_0.5_μm_thick_by_direct_absorption_percent": 0.0}, "ground_state": {"method": "r²SCAN+rVV10", "program": "dft", "energy_above_hull_meV_per_atom": 226, "magnetic_order": "none"}, "notes_on_the_results": {"notes": ["Every transition is moved up by 1.33 eV, which makes the least direct gap 4.07 eV, as in HSE06. The band gap in HSE06 is 4.04 eV, and without phonons nothing is absorbed between the two.", "The transition across r²SCAN+rVV10's least direct gap, at the zone-boundary point k = (−0.5, 0.5, 0.5), is weak: its Kane energy 2|p|²/m is 0.03 eV, as a mean over polarisations. The first transition at that point whose mean Kane energy is 1 eV or more lies 0.92 eV higher.", "Direct absorption that is under 1 per μm, but can still matter in a thick piece, begins at the least direct gap of 4.07 eV.", "Some polarisation reaches 1 per μm at 4.48 eV, and at 4.82 eV all of them do, a spread of 0.34 eV. The first polarisation lies at 37° from c and the last at 40° from c, 73° apart.", "Up to 11 eV, the mean ε₂, smoothed by 0.1 eV, has 5 peaks, of which the lowest in energy and the most prominent are 4.1 at 5.7 eV, 3.3 at 6.3 eV, 2.0 at 7.0 eV and 3.5 at 9.9 eV.", "The remaining notes are on the crystal's structure and ground state.", "Its volume ends 6% smaller than in the measured structure from which it began. The calculation leaves out thermal and zero-point expansion."]}, "run_times": {"this_property": ["HSE06 single point with band energies (35 atoms, 30 k-points, bands at 6 k-points): 27 s on 16 vCPUs (AMD EPYC).", "r²SCAN+rVV10 single point with independent-particle optics (35 atoms, 60 k-points, 30-point k-mesh for the optics, 153 bands, k·p interpolation between the k-points): 27 s on 16 vCPUs (AMD EPYC).", "r²SCAN+rVV10 single point with independent-particle optics (35 atoms, 60 k-points, 1 k-point for the optics, 50 empty bands): 22 s on 16 vCPUs (AMD EPYC).", "Together these used 20 vCPU-minutes."]}}